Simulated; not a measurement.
{"property": "adsorption energy", "adsorbate": "TaCl5", "adsorbate_name": "tantalum pentachloride", "adsorbate_formula": "Cl5Ta", "surface": "bare Cu(100)", "series": ["Adsorption of the compounds MCl5 on bare Cu(100), changing the central atom M"], "definition": "The energy of the slab with one adsorbate, less those of the relaxed clean slab and the free adsorbate, so that a negative one means binding. It has no zero-point, thermal or spin–orbit term.", "method": "Plane-wave PAW DFT, with a dipole correction and Gaussian smearing of 0.2 eV, extrapolated to none. r²SCAN+rVV10 relaxed the slabs at a cutoff of 570 eV with a shifted 2×2 mesh, and their energies are single points with a shifted 4×4 mesh. rev-vdW-DF2 and vdW-DF2 each relaxed the lowest structure and its references again, with no search of its own (so a looser form may be lower in it) and with the slab scaled to its own lattice, at 510 eV (570 for vdW-DF2). The free adsorbate is in a box, at Γ with 0.01 eV of smearing. The DFT code's cutoffs are the middle of a smooth edge, and its single points have its search for lower electronic states. The slab's runs have no spin.", "slab": "The slab was cut from the bulk crystal, with 4 atomic layers. The lowest 2 are held at the bulk's places. Its cell has 64 Cu, and one adsorbate on one side, which is 0.99 per nm².", "search": "The learned potential PET-MAD with D3 and another learned potential proposed poses from 208 starts and 48 further moves. DFT took a few steps in 10 trials, and went on to relax 2. The search was for the whole molecule, and didn't look for its reactions, whose products may lie much lower. Starts were put in contact, so a barrier may lie between the gas and a structure here.", "known_errors": "Against 16 measured energies of NH₃ and small organic molecules on Cu, Ag, Au and Pt, r²SCAN+rVV10 failed our check. It missed them by 0.22 eV on average (31% of their mean), always binding too strongly, and changes between like cases by 0.22 eV (42%). The other methods' errors in the energies were 11% in rev-vdW-DF2, 34% in vdW-DF2 and 55% in RPBE (4 cases). None of those adsorbates had Cl or Ta. Against the RPA on its own structures, on Cu, Ru, Mo and TiN, r²SCAN+rVV10 bound molecules more strongly by 0.42 eV on average (44%, in 38 cases), and atoms and radicals by 0.45 eV (12%, in 17). rev-vdW-DF2 did so by 21% and 13%. In 70 random cases, two searches that were at least as thorough as this one differed by over 0.05 eV in five (by up to 1.2 eV, or about 50%), and in a sixth only one of them found a minimum with the molecule whole. So a lower structure is missed in a few per cent or more. In 25 cases, 1.3 to 2 times the area moved the energy by 0.02 eV on average (1%), and 0.19 at most. On ten metallic faces two more held layers moved CO's and O's energies by 0.06 eV on average (2%), and by 0.13 at most.", "adsorption_energy_eV": {"r²SCAN+rVV10": -2.21, "rev-vdW-DF2": -1.61, "vdW-DF2": -0.64}, "agreement": "The 3 functionals agree on the sign. They span 1.57 eV, or 71% of r²SCAN+rVV10's value.", "log10_of_the_desorption_rate_per_s": {"about": "Only an estimate, which takes the binding energy for the barrier. Its prefactor of 1e16 per second is assumed, and could be off by two or three powers of ten. Each 0.1 eV of error in the energy is about another, and r²SCAN+rVV10 mostly binds too strongly, so the true rate is probably higher, and may lie outside the range. A reaction may come first.", "150 °C": {"r²SCAN+rVV10": -10, "range_over_the_functionals": [-10, 8]}, "300 °C": {"r²SCAN+rVV10": -3, "range_over_the_functionals": [-3, 10]}}, "in_r²SCAN+rVV10": {"geometry": {"about": "A bond here is a distance within 0.4 Å of the sum of two covalent radii, or 0.3 Å with H.", "binding": "Its Ta is bonded to 4 Cu of the surface; 4 of its Cl are each bonded to 1 Cu of the surface.", "bonds_to_the_surface": {"adsorbate Ta (which had bonds to 5 Cl) to surface Cu": {"ang": [2.82, 2.82, 2.82, 2.82], "bond_index_ICOBI": [0.23, 0.23, 0.23, 0.23]}, "adsorbate Cl (which had bonds to 1 Ta) to surface Cu": {"ang": [2.33, 2.33, 2.33, 2.33], "bond_index_ICOBI": [0.13, 0.13, 0.13, 0.13]}}, "height_of_its_lowest_Ta_over_the_outermost_Cu_ang": 2.25, "its_most_changed_bonds_free_and_adsorbed_ang": {"Ta–Cl": [[2.267, 2.418], [2.267, 2.418], [2.319, 2.418], [2.319, 2.418]]}, "largest_move_in_the_slab_but_for_H_ang": {"Cu": 0.09}, "shortest_distance_to_its_periodic_images_ang": 6.65}, "parts_of_the_energy_eV": {"straining_the_slab": 0.08, "straining_the_adsorbate": 1.67, "joining_the_two_in_those_shapes": -3.96}, "rVV10's_term_within_the_whole_eV": -0.78, "bader_charges_e": {"net_on_the_adsorbate's_atoms": -0.64, "at_its_closest_bonds_before_and_after": {"adsorbate Ta (which had bonds to 5 Cl)": [2.56, 2.17], "adsorbate Cl (which had bonds to 1 Ta)": [-0.54, -0.57], "surface Cu": [-0.02, 0.06]}}, "dipole_of_the_free_adsorbate_debye": 0.01, "work_function_clean_and_covered_eV": [4.66, 5.18], "d_band_centre_of_the_clean_site_from_the_fermi_level_eV": {"Cu": -2.5}, "vibrations": {"about": "Harmonic and unscaled. The slab is fixed but for atoms bonded to the adsorbate (unless 6.5 or more times as heavy as their partner), so some modes are partly the slab's. The zero-point change is with all of it fixed. The adsorbed list has only modes with over 12% of their kinetic energy on the adsorbate, so it may lack the Cu–Ta stretching against the surface, in which mostly the slab's lighter atom moves. Modes against the surface are rough, and those under 100 cm⁻¹ aren't listed.", "free_per_cm": [406, 405, 405, 365, 332, 188, 187, 167, 141, 141], "adsorbed_per_cm": [349, 291, 280, 280, 263, 224, 212, 212, 203, 150, 144, 144, 142, 135, 131, 131, 108], "change_of_zero_point_energy_on_adsorption_eV": 0.0}, "other_relaxed_structures": [{"binding": "Its Ta is bonded to 1 Cu of the surface; 4 of its Cl are each bonded to 1 Cu of the surface.", "closest_bonds": ["adsorbate Ta (which had bonds to 5 Cl) to surface Cu, 2.50 Å", "adsorbate Cl (which had bonds to 1 Ta) to surface Cu, 2.32 Å"], "energy_from_the_same_zero_eV": -2.12}], "structure": {"about": "In Å, from the slab's nearest atom, with z along the outward normal.", "cell_ang": [[10.07, 0.0, 0.0], [0.0, 10.07, 0.0], [0.0, 0.0, 26.0]], "adsorbate": ["Ta 1.27 -1.27 2.17", "Cl 2.98 0.44 2.25", "Cl 1.27 -1.27 4.50", "Cl -0.44 -2.98 2.25", "Cl 2.98 -2.98 2.25", "Cl -0.44 0.44 2.25"], "nearest_atoms_of_the_slab": ["Cu 0.00 0.00 0.00", "Cu 0.00 -2.54 0.00", "Cu 2.54 -2.54 0.00", "Cu 2.54 0.00 0.00", "Cu 2.53 2.53 -0.11", "Cu 0.01 2.53 -0.10", "Cu 5.07 -2.53 -0.10", "Cu 5.07 -0.01 -0.11", "Cu -2.53 -0.01 -0.11", "Cu -2.53 -2.53 -0.10", "Cu 0.01 -5.07 -0.10", "Cu 2.53 -5.07 -0.11", "Cu 5.05 2.51 -0.12", "Cu -2.51 2.51 -0.12", "Cu 5.05 -5.06 -0.12", "Cu -2.51 -5.06 -0.12", "Cu 1.27 -1.27 -1.73"]}}, "as_the_other_functionals_relaxed_it": {"rev-vdW-DF2": {"lattice_longer_by_percent": 1.3, "bond_from_its_Ta_to_Cu_ang": 2.86}, "vdW-DF2": {"lattice_longer_by_percent": 5.4, "binding": "4 of its Cl are each bonded to 1 Cu of the surface.", "bond_from_its_Cl_to_Cu_ang": 2.63}}, "orbital_levels_from_the_vacuum_eV": {"about": "An empty level within 1.2 eV of the vacuum is left out.", "r²SCAN+rVV10": {"free_adsorbate": {"highest_filled": -8.12, "lowest_empty": -4.33}}}, "runs_below": "They are those on the slab with its adsorbate, and any that ran out of memory. The references' had like inputs, and are left out with their warnings. The first steps were stopped after six on purpose, which the DFT code can call a failure.", "run_times": ["relaxations with a learned potential, and not DFT (70 atoms): 8 s on one shared H100.", "search for poses with the learned potential PET-MAD-S 1.6.0 and D3 (70 atoms): 560 s on 16 vCPUs (Intel Xeon).", "r²SCAN+rVV10 first steps from several poses in the DFT code, 3 runs (70 atoms): 746 to 938 s each on 8 vCPUs (AMD EPYC, Intel Xeon).", "r²SCAN+rVV10 forces at displaced structures, for vibrations, in the DFT code (70 atoms): 6,236 s on 8 vCPUs (Intel Xeon).", "r²SCAN+rVV10 single point, 2 runs (70 atoms): 200 to 917 s each on 16 vCPUs (AMD EPYC, Intel Xeon).", "rev-vdW-DF2 relaxation (70 atoms): 123 s on 8 vCPUs (Intel Xeon).", "rev-vdW-DF2 single point (70 atoms): 113 s on 16 vCPUs (AMD EPYC).", "vdW-DF2 relaxation (70 atoms): 344 s on 8 vCPUs (AMD EPYC).", "vdW-DF2 single point (70 atoms): 141 s on 16 vCPUs (Intel Xeon)."]}